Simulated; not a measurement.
{"defect": "interstitial O", "place": "4.9 Å into the amorphous Al₂O₃ from interface 1, amorphous HfO₂ under amorphous Al₂O₃", "stack": "amorphous HfO₂ on amorphous Al₂O₃", "series": ["interstitial O in a stack of amorphous HfO₂ on amorphous Al₂O₃, by its depth at interface 1, amorphous HfO₂ under amorphous Al₂O₃"], "model": "The clean cell has 250 atoms and is 11.0 × 11.0 Å in the plane. It repeats 12 Å of amorphous HfO₂ and 11 Å of amorphous Al₂O₃, with no vacuum. The periodic stack has 12 Å of amorphous HfO₂ and 11 Å of amorphous Al₂O₃, with two abrupt interfaces and no hydrogen. Both glasses were melted and quenched together, with walls to keep their cations from mixing, on the learned potential NEP89, and then annealed on the learned potential PET-MAD, while a restraint kept the layers from polarising along the normal. This one was chosen from 8 that r²SCAN relaxed, by their energies, gaps, built-in fields and odd coordinations. r²SCAN aged it by keeping whichever of 210 local disturbances lowered it, and relaxed its atoms and its period at a fixed area. It is one model of many possible local structures.", "method": "Plane-wave PAW DFT in our DFT code, with waves that fade out about a cutoff of 510 eV and end at 561, the one k-point (¼, ¼, ¼) and 0.01 eV of Gaussian smearing. The meta-GGA r²SCAN and the screened hybrid HSE06 each relaxed all the atoms, at a fixed lattice. The learned potential PET-MAD, which knows no charge, relaxed 76 starts near this site and proposed 32 forms. Rough neutral single points, and then the relaxed states' orbitals, suggested which charges could be stable with the Fermi level between about -0.2 and 5.7 eV on HSE06's scale below. No charge past ±4 was tried, nor past ±2 in a cell that differs from the clean one only by an O atom or an added H. r²SCAN relaxed the likeliest forms, and some that were built by rule, with the charge +2, +1, 0, −1 or −2. In each charge that it held, it also relaxed any new form among the lowest two that another learned potential found from those forms and 32 or more distortions. That search had two rounds, whose starts and forms are counted together, repeats included. The second had more and other distortions, and handed up to twice as many forms to r²SCAN. HSE06 relaxed the lowest of them and further starts, with the charge 0, −1 or −2. Each charge's lowest state was then solved again, in every functional, with a free spin and a search for lower electronic states. A charge counts only if it stays at the defect. Its periodic images are removed by this study's own solution of Komsa and Pasquarello's model, with a Gaussian charge and a fitted dipole between layers of calculated permittivity, lined up at the far atoms. As a check, HSE06 relaxed each state again in a cell of twice the area, without that search. A layer's band edges are calculated apart, in the same functional on a k-mesh, and lined up by the potential at its inner atoms. They are the bulk material's, and lack a thin layer's confinement, though a monolayer's are those of the lone sheet. A crystal's have r²SCAN's shift from spin–orbit coupling, which nothing else has, and a glass's lie in the tails of its bands. No energy has vibrations or temperature.", "known_errors": "Against 10 measured levels of dangling bonds at Si and SiC under SiO₂, HSE06 was 0.58 eV off on average (28% of the gap). That failed our check, as it did no better between like cases than predicting no change. On Si its +1/0 levels were on average 0.31 eV too low (28%), and its 0/−1 levels 0.13 eV too high (12%). On SiC those of a C adatom over a second-layer C, which may not be the measured centre, were 2.01 eV too high (62%). Against 46 measured levels of main-group defects in bulk crystals, placed in the middle of such stacks' channels, HSE06 gave a value for 43, and was 0.13 eV off on average (7% of the gap). That missed our marks, but beat predicting no change between like cases. Against 24 measured levels of transition metals placed likewise, HSE06 was 0.18 eV off on average (13% of the gap). That passed our check. Against 9 measured levels in insulators, which are less surely assigned, HSE06 gave a value for 7, and was 0.54 eV off on average (8% of the insulator's calculated gap), mostly too low. That missed our marks, but beat predicting no change between like cases. Against 36 measured valence offsets at insulators, HSE06 was 0.73 eV off on average (36% of their size), mostly too low. That missed our marks, but beat predicting no change between like cases. HSE06's isotropic hyperfine couplings were a median of 22% from 9 measured ones. That missed our marks, but beat predicting no change between like cases. This stack's HSE06 barrier for electrons from amorphous HfO₂ into amorphous Al₂O₃, as a mean over its interfaces, is 0.35 eV (126%) under the difference of their measured barriers on Si, and has the opposite sign, so which side's band edge is the higher is probably wrong here. A 4×4 k-mesh moved r²SCAN's formation energies of seven defects by up to 0.03 eV (about 1%) in a stack on Si that is 12 Å wide, and a Si vacancy's by 0.18 eV (about 5%) in one of 11 Å. The search for forms had one round unless the method says two, and it can miss a lower one, above all in a glass. After one round, a harder search put some charge over 0.1 eV lower in r²SCAN in 18 of 70 random defects, by 0.55 eV on average (19% of those formation energies) and up to 1.3. After two, a third round did so in 8 of 50 others, by 0.47 eV on average (23% of those formation energies) and up to 1.0. A state with fewer than two unpaired electrons had our DFT code's light search for lower electronic states, and its standard one lowered none of 180 such states. In 139 defects, VASP's r²SCAN levels on the same structures differed by 0.02 eV on average (0.8% of the first layer's HSE06 gap).", "notes": ["In HSE06's charge −1 and −2 the added atom has displaced one of the stack's own, which leaves O100 as the interstitial. ", "In HSE06's charge 0, −1 and −2 the atoms that have moved or rebonded reach nearly or right across the cell, so that form may need its own periodic images. ", "In charge −1 it lies 1.4 Å into the amorphous Al₂O₃ from interface 1, amorphous HfO₂ under amorphous Al₂O₃.", "In charge −2 it lies 1.3 Å into the amorphous Al₂O₃ from interface 1, amorphous HfO₂ under amorphous Al₂O₃.", "In HSE06 the conduction band of amorphous Al₂O₃ reaches into the gap of amorphous HfO₂, to 5.47 eV, so a level or a Fermi level over that lies in that band."], "conventions": "Edges, levels and orbitals count from each functional's own valence edge of amorphous HfO₂, where that layer comes nearest to the defect. A formation energy has the Fermi level there, and exchanges atoms with O₂ molecules. Atoms keep their numbers in the clean stack. The near atoms' places count from the defect's centre, with z across the layers. Each is at its periodic image nearest that, so a bond may cross the cell's edge. An IAO charge is an atom's charge in our DFT code's intrinsic atomic orbitals. A distortion includes any shift of whole layers against each other, which so small a cell can exaggerate.", "band_edges_eV": {"HSE06": {"amorphous HfO₂": {"valence": 0.0, "conduction": 5.55}, "amorphous Al₂O₃": {"valence": 0.04, "conduction": 5.47}}, "HISS": {"amorphous HfO₂": {"valence": 0.0, "conduction": 6.36}, "amorphous Al₂O₃": {"valence": -0.04, "conduction": 6.46}}, "TASK": {"amorphous HfO₂": {"valence": 0.0, "conduction": 5.32}, "amorphous Al₂O₃": {"valence": 0.1, "conduction": 6.22}}, "r²SCAN": {"amorphous HfO₂": {"valence": 0.0, "conduction": 4.44}, "amorphous Al₂O₃": {"valence": 0.1, "conduction": 4.48}}}, "lowest held charges as the Fermi level rises through the gap of amorphous HfO₂": {"HSE06": ["0", "−2"], "HISS": ["0", "−2"], "TASK": ["0", "−2"], "r²SCAN": ["0", "−2"]}, "charge_transition_levels": [{"charges": "0/−1", "eV": {"HSE06": 2.39, "HISS": 2.92, "TASK": 1.59, "r²SCAN": 1.42}, "against amorphous HfO₂": {"in the gap": ["HSE06", "HISS", "TASK", "r²SCAN"]}, "in_HSE06": {"both_charges_can_be_the_lowest": false, "mass_weighted_distortion_angstrom_root_u": 15.9, "note": "The two charges differ in their bonds, so the distortion and any relaxation energy include that rebonding, which may have a barrier.", "from the edges of amorphous HfO₂, eV": {"over_valence": 2.39, "under_conduction": 3.16}, "from the edges of amorphous Al₂O₃, eV": {"over_valence": 2.36, "under_conduction": 3.08}}}, {"charges": "0/−2", "eV": {"HSE06": 2.13, "HISS": 2.63, "TASK": 1.37, "r²SCAN": 1.29}, "against amorphous HfO₂": {"in the gap": ["HSE06", "HISS", "TASK", "r²SCAN"]}, "in_HSE06": {"both_charges_can_be_the_lowest": true, "mass_weighted_distortion_angstrom_root_u": 17.6, "note": "The two charges differ in their bonds, so the distortion and any relaxation energy include that rebonding, which may have a barrier.", "from the edges of amorphous HfO₂, eV": {"over_valence": 2.13, "under_conduction": 3.43}, "from the edges of amorphous Al₂O₃, eV": {"over_valence": 2.09, "under_conduction": 3.35}}}, {"charges": "−1/−2", "eV": {"HSE06": 1.86, "HISS": 2.34, "TASK": 1.15, "r²SCAN": 1.17}, "against amorphous HfO₂": {"in the gap": ["HSE06", "HISS", "TASK", "r²SCAN"]}, "in_HSE06": {"both_charges_can_be_the_lowest": false, "mass_weighted_distortion_angstrom_root_u": 4.6, "note": "The two charges differ in their bonds, so the distortion and any relaxation energy include that rebonding, which may have a barrier.", "from the edges of amorphous HfO₂, eV": {"over_valence": 1.86, "under_conduction": 3.69}, "from the edges of amorphous Al₂O₃, eV": {"over_valence": 1.82, "under_conduction": 3.61}, "at the fixed atoms of charge −1": {"vertical_level_eV": 3.8, "relaxation_energy_eV": 1.94}}}], "U = E(q+1) + E(q−1) − 2E(q), in eV, by q": {"−1": {"HSE06": -0.53, "HISS": -0.57, "TASK": -0.44, "r²SCAN": -0.25}}, "charge_states": [{"charge": "0", "formation_energy_eV": {"HSE06": 1.03, "HISS": 1.03, "r²SCAN": 0.94}, "in_HSE06": {"net_spin_moment_mu_B": 0, "atoms": [{"atom": "O251", "bonds_angstrom": {"O119": 1.454, "Al152": 1.805, "Al153": 1.86}, "bond_angles_degrees": [84.2, 115.7, 133.8], "iao_charge": -0.47}, {"atom": "O119", "bonds_angstrom": {"O251": 1.454, "Al149": 2.022}, "bond_angles_degrees": [117.4], "iao_charge": -0.45, "iao_charge_in_the_clean_stack": -0.9}, {"atom": "Al153", "bonds_angstrom": {"O211": 1.74, "O45": 1.773, "O251": 1.86, "O195": 1.86, "O209": 1.889}, "iao_charge": 1.31, "iao_charge_in_the_clean_stack": 1.32}, {"atom": "Al126", "bonds_angstrom": {"O231": 1.719, "O211": 1.738, "O239": 1.782, "O115": 1.812}, "bond_angles_degrees": [86.7, 103.8, 107.6, 111.6, 119.9, 123.2], "iao_charge": 1.36, "iao_charge_in_the_clean_stack": 1.36}, {"atom": "O209", "bonds_angstrom": {"Al122": 1.779, "Al125": 1.856, "Al153": 1.889}, "bond_angles_degrees": [87.3, 96.5, 124.8], "iao_charge": -0.9, "iao_charge_in_the_clean_stack": -0.91}], "new_bonds_angstrom": {"O63–Al165": 2.2, "O115–Al126": 1.81, "O119–Al149": 2.02, "O119–O251": 1.45, "Al128–O195": 2.09, "Al152–O251": 1.8, "Al153–O209": 1.89, "Al153–O251": 1.86}, "broken_bonds_angstrom": {"O119–Al153": 2.81, "Al126–O209": 2.72}, "largest_move_of_a_host_atom_angstrom": {"within 5 Å": 0.77, "beyond": 0.18}, "included_correction_for_periodic_images_eV": 0.0, "near_atoms_angstrom": {"O251": [0.0, 0.0, 0.0], "O119": [-1.37, 0.49, 0.0], "Al152": [-0.08, 0.33, -1.77], "Al153": [1.08, 0.62, 1.38], "O45": [0.38, -0.6, 2.46], "O211": [0.44, 2.23, 1.23], "O195": [2.5, -0.36, 0.68], "O63": [0.79, -2.49, 0.12], "O116": [-0.68, -1.33, -2.2], "Al160": [-0.17, -2.13, 1.64], "O96": [0.13, 2.28, -1.5], "O191": [1.75, 0.07, -2.11], "O223": [-1.86, -1.97, 1.06], "Al149": [-2.85, -0.89, 0.01], "Al140": [0.34, -2.63, -1.66], "Al146": [-0.81, 3.04, 0.2], "O100": [-1.44, 0.98, -2.83], "O209": [2.39, 1.28, 2.57], "Al125": [3.07, -0.45, 2.63], "Al126": [1.41, 3.62, 1.6], "O115": [0.23, 4.58, 0.62], "O231": [2.91, 3.86, 0.78], "Al122": [2.17, 1.46, 4.33], "O239": [1.6, 4.28, 3.24]}}, "higher_forms_without_the_electronic_search": {"HSE06": [{"eV_higher": 0.18, "net_spin_moment_mu_B": 0, "new_bonds_angstrom": {"O115–Al126": 2.06, "O116–O251": 1.43, "Al140–O251": 1.73}, "broken_bonds_angstrom": {"Hf2–O50": 2.91, "O116–Al140": 2.49}}], "r²SCAN": [{"eV_higher": 0.2, "net_spin_moment_mu_B": 0, "new_bonds_angstrom": {"O115–Al126": 2.06, "O116–O251": 1.47, "Al140–O251": 1.74}, "broken_bonds_angstrom": {"Hf2–O50": 2.89, "O116–Al140": 2.48}}, {"eV_higher": 0.58, "net_spin_moment_mu_B": 0, "new_bonds_angstrom": {"Hf11–O180": 2.74, "O71–Al121": 2.28, "O100–O119": 1.54, "O115–Al126": 1.82, "O119–Al123": 1.99, "O119–Al172": 2.02, "Al152–O251": 1.77, "Al153–O209": 1.89, "Al153–O251": 1.88, "Al154–O241": 2.03, "Al160–O251": 1.79}, "broken_bonds_angstrom": {"O119–Al153": 4.59, "Al126–O209": 2.89, "Al137–O241": 2.73, "Al160–O183": 2.58, "Al160–O200": 3.09}}, {"eV_higher": 0.81, "net_spin_moment_mu_B": 0, "new_bonds_angstrom": {"O115–Al168": 2.17, "O119–O251": 1.46, "Al146–O251": 2.14, "Al153–O251": 1.83, "Al164–O251": 2.23}, "broken_bonds_angstrom": {"O119–Al153": 2.62}}, {"eV_higher": 0.93, "net_spin_moment_mu_B": 0, "new_bonds_angstrom": {"O119–O251": 1.45, "Al149–O251": 1.84, "Al160–O251": 1.99}}, {"eV_higher": 1.03, "net_spin_moment_mu_B": 0, "new_bonds_angstrom": {"O71–Al121": 2.16, "O115–Al126": 1.8, "O119–Al146": 2.09, "O119–O251": 1.45, "Al128–O195": 2.22, "Al149–O251": 1.98, "Al152–O251": 1.82, "Al153–O209": 1.9}, "broken_bonds_angstrom": {"O119–Al152": 2.69, "Al126–O209": 2.94}}, {"eV_higher": 1.06, "net_spin_moment_mu_B": 0, "new_bonds_angstrom": {"O63–Al165": 1.9, "O63–O251": 1.44, "Al128–O251": 1.86, "Al140–O251": 1.82}, "broken_bonds_angstrom": {"O63–Al128": 2.57, "O63–Al140": 2.32}}]}}, {"charge": "−1", "formation_energy_eV": {"HSE06": 3.42, "HISS": 3.95, "r²SCAN": 2.36}, "in_HSE06": {"net_spin_moment_mu_B": 1, "atoms": [{"atom": "O251", "bonds_angstrom": {"Al160": 1.777, "Al152": 1.823, "Al153": 1.88}, "bond_angles_degrees": [90.1, 127.7, 129.7], "iao_charge": -0.91}, {"atom": "O100", "bonds_angstrom": {"Al152": 1.916, "Al172": 2.226, "Hf2": 2.27}, "bond_angles_degrees": [86.4, 132.8, 136.4], "iao_charge": -0.6, "iao_charge_in_the_clean_stack": -0.9}, {"atom": "O119", "bonds_angstrom": {"Al123": 1.819, "Al172": 1.878, "Al152": 1.982}, "bond_angles_degrees": [94.1, 94.8, 137.4], "iao_charge": -0.74, "iao_charge_in_the_clean_stack": -0.9}, {"atom": "Hf2", "bonds_angstrom": {"O48": 2.02, "O247": 2.036, "O210": 2.06, "O221": 2.102, "O226": 2.149, "O100": 2.27}, "iao_charge": 1.6, "iao_charge_in_the_clean_stack": 1.58}, {"atom": "O50", "bonds_angstrom": {"Hf15": 2.071, "Hf17": 2.184, "Hf40": 2.225}, "bond_angles_degrees": [92.3, 125.8, 141.9], "iao_charge": -0.81, "iao_charge_in_the_clean_stack": -0.83}, {"atom": "Al123", "bonds_angstrom": {"O188": 1.815, "O119": 1.819, "O221": 1.822, "O201": 1.997, "O116": 1.998}, "iao_charge": 1.26, "iao_charge_in_the_clean_stack": 1.27}, {"atom": "Al153", "bonds_angstrom": {"O211": 1.737, "O45": 1.838, "O195": 1.859, "O251": 1.88, "O209": 1.897}, "iao_charge": 1.3, "iao_charge_in_the_clean_stack": 1.32}, {"atom": "Al126", "bonds_angstrom": {"O231": 1.711, "O211": 1.738, "O239": 1.781, "O115": 1.81}, "bond_angles_degrees": [85.7, 107.9, 108.2, 114.1, 118.8, 119.9], "iao_charge": 1.37, "iao_charge_in_the_clean_stack": 1.36}], "new_bonds_angstrom": {"Hf2–O100": 2.27, "Hf8–O90": 2.29, "O63–Al165": 2.21, "O115–Al126": 1.81, "O119–Al123": 1.82, "O119–Al172": 1.88, "Al152–O251": 1.82, "Al153–O209": 1.9, "Al153–O251": 1.88, "Al154–O241": 2.03, "Al160–O251": 1.78}, "broken_bonds_angstrom": {"Hf2–O50": 2.9, "O100–Al123": 2.59, "O119–Al153": 4.63, "Al126–O209": 2.86, "Al137–O241": 2.71, "Al160–O183": 2.67, "Al160–O200": 3.15}, "largest_move_of_a_host_atom_angstrom": {"within 5 Å": 2.48, "beyond": 0.59}, "hirshfeld_spins": {"O100": 0.58, "O119": 0.35}, "hyperfine_couplings_MHz": [{"atom": "O100", "isotope": "O-17", "isotropic": -58.2, "principal_values": [-261.5, 42.6, 44.3]}, {"atom": "O119", "isotope": "O-17", "isotropic": -41.5, "principal_values": [-172.9, 23.9, 24.4]}, {"atom": "O242", "isotope": "O-17", "isotropic": -8.8, "principal_values": [-18.9, -3.7, -3.7]}, {"atom": "O247", "isotope": "O-17", "isotropic": -2.2, "principal_values": [-5.1, -0.7, -0.6]}], "localised_orbitals": [{"eV": 3.43, "spin": "down", "filling": 0.0, "share_on_the_near_atoms": 0.35, "largest_shares": {"O100": 0.52, "O119": 0.33}}], "included_correction_for_periodic_images_eV": 0.0, "near_atoms_angstrom": {"O251": [-0.12, 0.14, 0.06], "Al160": [-0.35, -1.37, 0.96], "Al152": [-0.09, 0.37, -1.75], "Al153": [1.1, 0.73, 1.36], "O45": [0.37, -0.6, 2.4], "O63": [0.72, -2.43, -0.02], "O195": [2.51, -0.31, 0.72], "O116": [-0.76, -1.31, -2.17], "O211": [0.51, 2.36, 1.24], "O96": [0.13, 2.34, -1.43], "O191": [1.81, 0.12, -2.07], "O223": [-2.03, -1.85, 0.88], "O119": [-1.94, 0.97, -2.12], "Al140": [0.3, -2.64, -1.79], "Al146": [-0.74, 3.14, 0.16], "Al149": [-3.27, -1.02, -0.02], "O100": [-0.4, 1.03, -3.52], "O209": [2.43, 1.3, 2.59], "Al123": [-2.39, -0.55, -3.02], "O188": [-3.3, -1.43, -1.72], "Al172": [-1.45, 2.73, -2.54], "Al126": [1.44, 3.79, 1.58], "O115": [0.17, 4.67, 0.65], "O247": [1.28, -0.72, -4.76], "O231": [2.94, 4.04, 0.8], "O221": [-1.89, -1.18, -4.65], "Hf2": [-0.44, 0.04, -5.56], "O201": [-3.97, 0.26, -3.95], "O239": [1.6, 4.33, 3.27], "O210": [-1.53, 1.78, -5.67], "Hf17": [-3.58, 1.67, -5.48], "O48": [0.73, 1.29, -6.63], "Hf15": [-2.82, -1.93, -6.4], "O226": [-0.94, -1.22, -7.23], "O50": [-3.03, 0.07, -6.87], "Hf40": [-2.42, -0.28, -8.99]}}, "higher_forms_without_the_electronic_search": {"r²SCAN": [{"eV_higher": 0.25, "net_spin_moment_mu_B": 1, "new_bonds_angstrom": {"Al138–O251": 1.91, "Al147–O223": 2.12, "Al149–O251": 1.75, "Al150–O223": 1.82, "Al160–O251": 1.91}, "broken_bonds_angstrom": {"Al138–O223": 2.57, "Al149–O223": 3.17}}, {"eV_higher": 0.39, "net_spin_moment_mu_B": 1, "new_bonds_angstrom": {"Hf11–O180": 2.71, "O63–Al165": 2.11, "O71–Al121": 2.21, "O115–Al126": 1.79, "O119–Al149": 1.93, "Al128–O195": 2.09, "Al152–O251": 1.79, "Al153–O209": 1.84, "Al153–O251": 1.81, "Al160–O251": 1.82}, "broken_bonds_angstrom": {"O119–Al153": 3.32, "Al126–O209": 2.89, "Al160–O183": 2.53, "Al160–O200": 2.98}}]}}, {"charge": "−2", "formation_energy_eV": {"HSE06": 5.28, "HISS": 6.29, "r²SCAN": 3.53}, "in_HSE06": {"net_spin_moment_mu_B": 0, "atoms": [{"atom": "O251", "bonds_angstrom": {"Al160": 1.766, "Al152": 1.841, "Al153": 1.856}, "bond_angles_degrees": [91.0, 127.8, 132.2], "iao_charge": -0.91}, {"atom": "Hf2", "bonds_angstrom": {"O100": 1.977, "O247": 2.04, "O48": 2.045, "O210": 2.075, "O221": 2.093, "O226": 2.474}, "iao_charge": 1.57, "iao_charge_in_the_clean_stack": 1.58}, {"atom": "O50", "bonds_angstrom": {"Hf15": 2.064, "Hf17": 2.181, "Hf40": 2.215}, "bond_angles_degrees": [91.0, 126.0, 142.5], "iao_charge": -0.8, "iao_charge_in_the_clean_stack": -0.83}, {"atom": "O100", "bonds_angstrom": {"Al152": 1.926, "Hf2": 1.977, "Al172": 2.164}, "bond_angles_degrees": [82.1, 132.4, 138.6], "iao_charge": -0.79, "iao_charge_in_the_clean_stack": -0.9}, {"atom": "Al123", "bonds_angstrom": {"O119": 1.802, "O188": 1.823, "O221": 1.868, "O201": 2.007, "O116": 2.008}, "iao_charge": 1.25, "iao_charge_in_the_clean_stack": 1.27}, {"atom": "O119", "bonds_angstrom": {"Al123": 1.802, "Al172": 1.869, "Al152": 1.95}, "bond_angles_degrees": [89.6, 90.6, 123.3], "iao_charge": -0.92, "iao_charge_in_the_clean_stack": -0.9}, {"atom": "Al153", "bonds_angstrom": {"O211": 1.74, "O45": 1.844, "O251": 1.856, "O195": 1.868, "O209": 1.899}, "iao_charge": 1.3, "iao_charge_in_the_clean_stack": 1.32}, {"atom": "Al126", "bonds_angstrom": {"O231": 1.711, "O211": 1.738, "O239": 1.785, "O115": 1.805}, "bond_angles_degrees": [86.1, 107.3, 108.5, 114.2, 118.1, 120.8], "iao_charge": 1.36, "iao_charge_in_the_clean_stack": 1.36}], "new_bonds_angstrom": {"Hf2–O100": 1.98, "Hf8–O90": 2.29, "O63–Al165": 2.19, "O115–Al126": 1.8, "O119–Al123": 1.8, "O119–Al172": 1.87, "Al128–O195": 2.21, "Al152–O251": 1.84, "Al153–O209": 1.9, "Al153–O251": 1.86, "Al154–O241": 2.04, "Al160–O251": 1.77}, "broken_bonds_angstrom": {"Hf2–O50": 3.07, "O100–Al123": 2.58, "O119–Al153": 4.51, "Al126–O209": 2.88, "Al137–O241": 2.69, "Al160–O183": 2.68, "Al160–O200": 3.16}, "largest_move_of_a_host_atom_angstrom": {"within 5 Å": 2.34, "beyond": 0.66}, "included_correction_for_periodic_images_eV": 0.08, "near_atoms_angstrom": {"O251": [-0.09, 0.13, 0.06], "Al160": [-0.35, -1.37, 0.94], "Al152": [-0.17, 0.4, -1.76], "Al153": [1.1, 0.73, 1.35], "O45": [0.37, -0.6, 2.4], "O63": [0.71, -2.44, -0.03], "O195": [2.51, -0.33, 0.73], "O116": [-0.76, -1.31, -2.17], "O211": [0.5, 2.36, 1.25], "O96": [0.13, 2.32, -1.42], "O191": [1.81, 0.15, -2.07], "O223": [-2.03, -1.84, 0.86], "O119": [-2.04, 0.94, -1.88], "Al140": [0.3, -2.64, -1.8], "Al146": [-0.75, 3.13, 0.14], "Al149": [-3.26, -0.99, -0.04], "O100": [-0.4, 1.05, -3.56], "O209": [2.43, 1.29, 2.58], "Al123": [-2.4, -0.46, -2.95], "Al172": [-1.5, 2.61, -2.53], "O188": [-3.33, -1.44, -1.73], "Al126": [1.43, 3.79, 1.57], "O115": [0.16, 4.68, 0.64], "O247": [1.34, -0.72, -4.75], "O231": [2.94, 4.05, 0.81], "O221": [-1.9, -1.14, -4.62], "Hf2": [-0.41, 0.15, -5.32], "O201": [-3.98, 0.28, -3.94], "O239": [1.6, 4.33, 3.26], "O210": [-1.57, 1.83, -5.69], "O48": [0.72, 1.31, -6.57], "Hf17": [-3.6, 1.66, -5.48], "Hf15": [-2.77, -1.91, -6.38], "O226": [-0.99, -1.23, -7.29], "O50": [-3.07, 0.07, -6.87], "Hf40": [-2.39, -0.29, -8.94]}}, "higher_forms_without_the_electronic_search": {"r²SCAN": [{"eV_higher": 0.29, "net_spin_moment_mu_B": 0, "new_bonds_angstrom": {"O115–Al126": 1.98, "O119–Al149": 1.93, "Al128–O195": 2.07, "Al133–O251": 2.0, "Al140–O251": 1.85, "Al152–O251": 1.82, "Al153–O251": 1.91, "Al162–O191": 1.86}, "broken_bonds_angstrom": {"Hf2–O50": 2.98, "O78–Al140": 3.02, "Al130–O243": 2.49, "Al133–O176": 2.41, "Al134–O242": 2.82, "Al152–O191": 3.42}}, {"eV_higher": 0.34, "net_spin_moment_mu_B": 0, "new_bonds_angstrom": {"Hf2–O100": 1.95, "O115–Al126": 2.18, "O119–Al123": 1.77, "O119–Al172": 1.83, "Al149–O251": 2.1, "Al152–O251": 1.88, "Al153–O251": 1.74}, "broken_bonds_angstrom": {"Hf2–O50": 3.25, "Hf40–O226": 2.89, "O100–Al123": 2.84, "O100–Al172": 2.38, "O119–Al153": 4.16}}, {"eV_higher": 0.39, "net_spin_moment_mu_B": 0, "new_bonds_angstrom": {"O115–Al126": 2.22, "O119–Al149": 1.92, "Al128–O195": 1.99, "Al133–O251": 1.87, "Al152–O251": 1.74, "Al153–O251": 1.83, "Al162–O191": 1.87}, "broken_bonds_angstrom": {"Hf2–O50": 2.89, "Al133–O176": 2.48, "Al134–O242": 2.87, "Al152–O191": 3.4}}]}}], "to_add_to_HSE06's_formation_energies_eV": {"with O from amorphous Al₂O₃ that is in equilibrium with the element Al": 5.0}, "charges_tried_and_not_held": {"r²SCAN": {"+2": "the charge or a change of bonds went elsewhere in the stack", "+1": "the charge or a change of bonds went elsewhere in the stack"}}, "agreement_of_the_functionals": {"formation_energies_of_one_sign": "3 of 3"}, "run_times": ["r²SCAN relaxation in our DFT code, 32 runs (250 to 251 atoms): 68 to 1,392 s each on 16 vCPUs (AMD EPYC, AMD EPYC 9755, Intel Xeon, Intel Xeon 6975P-C).", "search of the defect's forms with the learned potential PET-MAD, 2 runs (251 atoms): 500 to 502 s each on 16 vCPUs (AMD EPYC).", "r²SCAN single point with a search for lower states in our DFT code, 5 runs (250 to 251 atoms): 233 to 1,028 s each on 16 vCPUs (AMD EPYC, Intel Xeon 6975P-C).", "r²SCAN rough single points on the proposed forms in our DFT code, 5 runs (251 atoms): 120 to 399 s each on 16 vCPUs (AMD EPYC, Intel Xeon).", "relaxations with a learned potential, and not DFT, 7 runs (251 atoms): 10 to 23 s each on one shared H100.", "HSE06 relaxation in our DFT code, 4 runs (250 to 251 atoms): 497 to 1,856 s each on 16 vCPUs (AMD EPYC, Intel Xeon).", "HSE06 single point with a search for lower states in our DFT code (250 atoms): 50 s on one H200.", "HSE06 relaxation in our DFT code, 2 runs (251 atoms): 1,023 to 1,269 s each on 32 vCPUs (AMD EPYC, Intel Xeon).", "HSE06 single point with a search for lower states in our DFT code, 5 runs (251 atoms): 1,094 to 5,501 s each on 32 vCPUs (AMD EPYC, Intel Xeon).", "HISS single point with a search for lower states in our DFT code, 3 runs (251 atoms): 1,023 to 1,202 s each on 32 vCPUs (AMD EPYC).", "HISS single point with a search for lower states in our DFT code (250 atoms): 88 s on one H200.", "TASK single point with a search for lower states in our DFT code, 4 runs (250 to 251 atoms): 205 to 807 s each on 16 vCPUs (AMD EPYC, Intel Xeon).", "HSE06 relaxation in our DFT code (500 atoms): 27 s on one H200.", "HSE06 relaxation in our DFT code, 3 runs (501 atoms): 53 to 159 s each on one H100."]}